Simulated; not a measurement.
{"material": "amorphous Hf₀.₈Zr₀.₂O₂ on monolayer MoTe₂", "family": "amorphous insulators on monolayer channels", "design": {"channel": "MoTe2", "host": "Hf", "guest": "Zr", "share": 0.2, "nitrogen": 0}, "what": "one periodic stack of amorphous Hf₀.₈Zr₀.₂O₂ and monolayer MoTe₂, with two interfaces", "formula": "Hf36Mo12Zr9H8O94Te24", "method": "A stack is periodic, with one perfect trigonal prismatic sheet of 12 formula units between the two faces of a film of the insulator. The film was melted and quenched alone by the learned potential PET-MAD, with every mass set to 25 u, and four hydrogens on each face, which extra anions balance (two H₂O in an oxide). Restraints kept it within 21 Å, the anions apart, and each hydrogen on an anion near its face. That potential, with D3's dispersion, laid the sheet on the film and set the stack's height. Then r²SCAN+rVV10 relaxed its atoms for up to about eight steps at Γ, and r²SCAN at one other k-point lined up the sheet and the film's middle by the potentials at their atoms. The insulator's edges are medians over 6 cells of the glass alone, which PET-MAD quenched and r²SCAN relaxed. They are from PBE0 with 1/ε∞ of exact exchange, in one snapshot of PET-MAD's zero-point and 300 K vibrations. The sheet is cut from the 2H crystal, as r²SCAN+rVV10 relaxes that. Its edges are the free sheet's in HSE06, each moved as spin–orbit coupling moves r²SCAN's. The code is our DFT code, but for the crystal, the spin–orbit shifts and the glass's ε∞, which are VASP's.", "check_against_measurements": {"summary": "This method failed its check, against 20 barriers for holes by photoemission on MoS₂ and WS₂ of one or more layers. A change of insulator was 1.31 eV off (root mean square), where 0.5 was allowed and predicting no change gives 1.28. The values were 1.0 eV off, and the worst, one each of TiO₂ and ZnO, 2.5 eV. Three changes of channel on silica were 0.95 eV off, against 0.57. Six conduction edges by internal photoemission were from 0.4 eV too low to 1.4 eV too high. These figures are from before hydrogen was tethered to the anions in the melt. The channel's gap, which the barrier for electrons subtracts, is unchecked, as are the density, the permittivity and the bonds.", "properties": {}}, "caveats": ["The barriers rest on the dipoles of the film's faces, which the potential and the assumed amount of hydrogen set, and the standard errors leave that out. The potential feels no long-range field, and nothing keeps a film unpolarised. So a stack's barriers are for the film's middle, between faces whose own can differ by 2 eV. An insulator that is grown on a sheet may meet it quite differently, and its screening of the sheet's gap isn't included.", "A stack has a gap if r²SCAN gives it over 0.3 eV at its one k-point. The others are averaged in, and the mean is unsound if they are the majority.", "By our own rule, a cell is partly crystallised if its cations' strongest Bragg peak is over half a perfect crystal's. Glassy ones have 0.15 to 0.4 of it, and some lie between.", "The hybrid's gaps of these glasses can miss those of real films by about 2 eV either way. Silica's is 9.9 eV against a measured 8.9 (Afanas'ev and Stesmans, 2000).", "The quick quench leaves defects in some films, such as molecules of water, or silicon with under four anions."], "this_stack": {"electron_barrier_ev": 1.701, "hole_barrier_ev": 2.993, "r2scan_gap_at_one_k_point_ev": 1.519}, "mean_of_all_stacks": {"electron_barrier_ev": 1.819, "hole_barrier_ev": 2.875, "percent_with_a_gap": 100.0}, "partly_crystallised": false, "strongest_bragg_peak_of_the_cations": 0.248, "closest_pair_across_without_hydrogen": {"atoms": "Te–O", "angstrom": 2.93}, "hydrogens_on_no_anion": 0, "quench_ps": 14.4, "structure_from_learned_potential": {"lattice_angstrom": [[12.271, 0.0, 0.0], [-6.135, 10.627, 0.0], [0.0, 0.0, 24.611]], "sites_fractional": [["Mo", 0.1657, 0.6477, 0.0718], ["Te", 0.8328, 0.313, 0.0], ["Te", 0.831, 0.316, 0.1459], ["Mo", 0.3322, 0.9816, 0.072], ["Te", 0.9982, 0.6477, 0.9987], ["Te", 0.9969, 0.6468, 0.143], ["Mo", 0.1646, 0.1476, 0.0736], ["Te", 0.8305, 0.8155, 0.9999], ["Te", 0.8324, 0.814, 0.146], ["Mo", 0.3325, 0.4805, 0.0738], ["Te", 0.9984, 0.1476, 0.0007], ["Te", 0.999, 0.1473, 0.1481], ["Mo", 0.4995, 0.8155, 0.0724], ["Te", 0.1644, 0.4764, 0.0015], ["Te", 0.1655, 0.4817, 0.1456], ["Mo", 0.4984, 0.3145, 0.0729], ["Te", 0.1652, 0.9823, 0.9995], ["Te", 0.1645, 0.9789, 0.1451], ["Mo", 0.6651, 0.6483, 0.0728], ["Te", 0.331, 0.3137, 0.0005], ["Te", 0.3324, 0.3138, 0.1465], ["Mo", 0.8327, 0.9821, 0.0739], ["Te", 0.497, 0.6466, 0.0], ["Te", 0.4993, 0.6496, 0.1461], ["Mo", 0.6653, 0.1479, 0.0731], ["Te", 0.333, 0.815, 0.9991], ["Te", 0.3326, 0.8155, 0.1443], ["Mo", 0.8302, 0.4806, 0.0714], ["Te", 0.4995, 0.1484, 0.9996], ["Te", 0.4976, 0.1472, 0.1457], ["Mo", 0.9975, 0.8146, 0.0716], ["Te", 0.6634, 0.4811, 0.9992], ["Te", 0.6656, 0.4816, 0.1452], ["Mo", 0.9979, 0.3126, 0.0743], ["Te", 0.6668, 0.982, 0.0002], ["Te", 0.6644, 0.9811, 0.1462], ["Hf", 0.0028, 0.4564, 0.5876], ["Zr", 0.1412, 0.3139, 0.5298], ["Hf", 0.9152, 0.502, 0.4076], ["O", 0.6313, 0.791, 0.3975], ["Hf", 0.41, 0.3381, 0.3676], ["Zr", 0.4766, 0.6288, 0.4202], ["Zr", 0.4605, 0.0838, 0.6239], ["O", 0.0209, 0.7774, 0.2674], ["O", 0.5419, 0.2812, 0.6091], ["O", 0.5041, 0.5192, 0.6282], ["O", 0.0764, 0.0487, 0.6831], ["O", 0.4836, 0.5246, 0.3609], ["Hf", 0.1174, 0.0014, 0.5898], ["Hf", 0.7563, 0.1153, 0.5324], ["Zr", 0.9373, 0.3116, 0.7412], ["O", 0.598, 0.9125, 0.3127], ["O", 0.8273, 0.6801, 0.7228], ["O", 0.9601, 0.8898, 0.7861], ["O", 0.5933, 0.365, 0.386], ["Zr", 0.6238, 0.2244, 0.4181], ["O", 0.3068, 0.7724, 0.5086], ["Hf", 0.762, 0.9366, 0.3381], ["O", 0.6174, 0.1137, 0.6725], ["O", 0.8026, 0.7881, 0.3441], ["O", 0.0415, 0.7574, 0.6887], ["O", 0.1575, 0.6737, 0.2348], ["O", 0.4896, 0.4307, 0.7449], ["O", 0.6212, 0.6428, 0.7993], ["O", 0.5791, 0.8787, 0.6279], ["O", 0.0018, 0.4591, 0.6756], ["O", 0.614, 0.1402, 0.5626], ["Hf", 0.4913, 0.3681, 0.665], ["Hf", 0.0062, 0.0489, 0.4607], ["O", 0.0763, 0.6205, 0.4437], ["O", 0.1, 0.1638, 0.584], ["Hf", 0.6872, 0.3362, 0.5517], ["O", 0.5449, 0.2634, 0.4871], ["O", 0.7552, 0.1341, 0.7551], ["O", 0.4475, 0.407, 0.4559], ["O", 0.8051, 0.0417, 0.601], ["Hf", 0.3123, 0.4038, 0.7572], ["O", 0.924, 0.1901, 0.6795], ["O", 0.1127, 0.4676, 0.5188], ["O", 0.9283, 0.9847, 0.2901], ["O", 0.1504, 0.3766, 0.7166], ["Hf", 0.7167, 0.02, 0.6773], ["Hf", 0.0967, 0.2266, 0.6598], ["O", 0.2919, 0.948, 0.4387], ["O", 0.7264, 0.7755, 0.6498], ["O", 0.6777, 0.4601, 0.6915], ["O", 0.3924, 0.7621, 0.8075], ["O", 0.1262, 0.8408, 0.3591], ["Hf", 0.2024, 0.5953, 0.8176], ["Hf", 0.1703, 0.4339, 0.3558], ["O", 0.0348, 0.4584, 0.7928], ["O", 0.8323, 0.9603, 0.7183], ["O", 0.2132, 0.5985, 0.3304], ["O", 0.2498, 0.3224, 0.3324], ["O", 0.3684, 0.6632, 0.6175], ["O", 0.5, 0.0652, 0.3801], ["Hf", 0.6757, 0.5308, 0.767], ["O", 0.7909, 0.3084, 0.3807], ["O", 0.2557, 0.0178, 0.6447], ["O", 0.9809, 0.9067, 0.4126], ["Hf", 0.8749, 0.9924, 0.7941], ["O", 0.856, 0.1323, 0.3291], ["O", 0.1209, 0.3824, 0.6111], ["O", 0.6234, 0.634, 0.4704], ["O", 0.1293, 0.8382, 0.5761], ["O", 0.1796, 0.6016, 0.8953], ["O", 0.4025, 0.196, 0.3149], ["O", 0.8911, 0.582, 0.7876], ["O", 0.5881, 0.8308, 0.7244], ["O", 0.2964, 0.4992, 0.8169], ["O", 0.3292, 0.3594, 0.548], ["O", 0.7199, 0.1415, 0.455], ["O", 0.1613, 0.7459, 0.8089], ["Hf", 0.2887, 0.0143, 0.3654], ["Hf", 0.5296, 0.6978, 0.6584], ["O", 0.8477, 0.3043, 0.5573], ["O", 0.6326, 0.477, 0.5394], ["O", 0.1261, 0.0034, 0.5083], ["O", 0.9658, 0.5731, 0.3363], ["Hf", 0.2264, 0.6135, 0.4649], ["O", 0.581, 0.7116, 0.5709], ["Zr", 0.4957, 0.5282, 0.5423], ["Hf", 0.2622, 0.9148, 0.5156], ["Hf", 0.1354, 0.7064, 0.3124], ["O", 0.6358, 0.9215, 0.5237], ["Hf", 0.2205, 0.5545, 0.6704], ["O", 0.0163, 0.3911, 0.4007], ["O", 0.2327, 0.2174, 0.7762], ["Hf", 0.0348, 0.7761, 0.7705], ["O", 0.3752, 0.9228, 0.6873], ["Hf", 0.3398, 0.8783, 0.7654], ["O", 0.7988, 0.3574, 0.7285], ["O", 0.3884, 0.7403, 0.4107], ["Hf", 0.4647, 0.8903, 0.3616], ["O", 0.1492, 0.052, 0.3292], ["Hf", 0.3468, 0.2255, 0.4932], ["O", 0.3763, 0.9088, 0.5849], ["O", 0.065, 0.3233, 0.285], ["O", 0.6302, 0.3465, 0.7999], ["O", 0.3309, 0.1752, 0.4146], ["O", 0.946, 0.1753, 0.4963], ["Hf", 0.8787, 0.2005, 0.4047], ["Zr", 0.7861, 0.7773, 0.4286], ["Hf", 0.6192, 0.1891, 0.747], ["O", 0.8296, 0.9997, 0.4138], ["O", 0.2298, 0.6933, 0.7149], ["Zr", 0.062, 0.1591, 0.3166], ["O", 0.2097, 0.9459, 0.7599], ["Hf", 0.5587, 0.7648, 0.7971], ["O", 0.9893, 0.1815, 0.7983], ["O", 0.8486, 0.4886, 0.6057], ["Hf", 0.461, 0.795, 0.5546], ["Zr", 0.8684, 0.5252, 0.6849], ["Hf", 0.7548, 0.868, 0.5715], ["O", 0.3262, 0.8809, 0.3197], ["O", 0.9335, 0.888, 0.6049], ["O", 0.3464, 0.0939, 0.5481], ["O", 0.1444, 0.633, 0.6113], ["O", 0.1775, 0.2184, 0.4752], ["O", 0.295, 0.281, 0.6741], ["O", 0.2712, 0.4937, 0.4239], ["O", 0.0449, 0.1846, 0.3935], ["O", 0.7121, 0.9033, 0.83], ["Hf", 0.2559, 0.1096, 0.7203], ["Hf", 0.894, 0.8497, 0.6843], ["Hf", 0.2126, 0.8088, 0.6436], ["O", 0.7736, 0.4112, 0.4745], ["O", 0.4883, 0.0411, 0.787], ["O", 0.8119, 0.6181, 0.4234], ["O", 0.4519, 0.188, 0.7059], ["Hf", 0.6486, 0.4768, 0.4548], ["O", 0.4052, 0.6263, 0.5048], ["O", 0.3827, 0.5746, 0.7102], ["O", 0.8499, 0.8881, 0.5022], ["Hf", 0.9911, 0.8731, 0.3294], ["H", 0.4754, 0.2093, 0.2949], ["H", 0.9798, 0.3069, 0.2807], ["H", 0.1974, 0.6233, 0.2352], ["H", 0.9666, 0.725, 0.2388], ["H", 0.9195, 0.5271, 0.8033], ["H", 0.554, 0.3127, 0.8211], ["H", 0.0791, 0.2063, 0.7972], ["H", 0.1452, 0.6521, 0.9083]]}, "structure_after_r2scan": {"lattice_angstrom": [[12.271, 0.0, 0.0], [-6.135, 10.627, 0.0], [0.0, 0.0, 24.611]], "sites_fractional": [["Mo", 0.1755, 0.6319, 0.0657], ["Te", 0.8414, 0.2973, 0.9921], ["Te", 0.8395, 0.2989, 0.1391], ["Mo", 0.3398, 0.9648, 0.0656], ["Te", 0.0061, 0.6326, 0.9939], ["Te", 0.0036, 0.6301, 0.1365], ["Mo", 0.1752, 0.1317, 0.0661], ["Te", 0.8403, 0.7998, 0.9919], ["Te", 0.8397, 0.7983, 0.139], ["Mo", 0.3404, 0.4638, 0.0664], ["Te", 0.0075, 0.1323, 0.9936], ["Te", 0.0074, 0.1313, 0.1391], ["Mo", 0.5093, 0.8006, 0.0649], ["Te", 0.1741, 0.4627, 0.9938], ["Te", 0.1748, 0.4663, 0.1395], ["Mo", 0.5066, 0.2993, 0.0655], ["Te", 0.1743, 0.966, 0.9922], ["Te", 0.1739, 0.9646, 0.1394], ["Mo", 0.6749, 0.6319, 0.065], ["Te", 0.3398, 0.2984, 0.9926], ["Te", 0.3408, 0.2979, 0.1396], ["Mo", 0.8394, 0.9645, 0.0659], ["Te", 0.5064, 0.6311, 0.9925], ["Te", 0.5087, 0.6332, 0.1382], ["Mo", 0.6751, 0.1317, 0.0656], ["Te", 0.3414, 0.7993, 0.9924], ["Te", 0.3433, 0.7997, 0.1381], ["Mo", 0.8364, 0.4618, 0.0644], ["Te", 0.5074, 0.1319, 0.9929], ["Te", 0.5073, 0.1319, 0.1384], ["Mo", 0.0065, 0.8013, 0.0653], ["Te", 0.6717, 0.4642, 0.9915], ["Te", 0.6735, 0.4652, 0.1385], ["Mo", 0.007, 0.299, 0.0668], ["Te", 0.6751, 0.9662, 0.9919], ["Te", 0.6738, 0.9653, 0.1392], ["Hf", 0.0007, 0.4585, 0.5888], ["Zr", 0.1395, 0.3146, 0.5318], ["Hf", 0.9141, 0.5086, 0.4084], ["O", 0.6267, 0.7957, 0.3978], ["Hf", 0.4109, 0.3433, 0.3685], ["Zr", 0.4738, 0.6331, 0.4218], ["Zr", 0.4572, 0.0882, 0.6257], ["O", 0.0214, 0.7835, 0.2681], ["O", 0.5361, 0.2845, 0.6099], ["O", 0.5028, 0.5241, 0.63], ["O", 0.0734, 0.0523, 0.6862], ["O", 0.4846, 0.53, 0.363], ["Hf", 0.1137, 0.003, 0.5919], ["Hf", 0.7534, 0.1193, 0.5344], ["Zr", 0.9333, 0.314, 0.7424], ["O", 0.5984, 0.9207, 0.3133], ["O", 0.8236, 0.6819, 0.7229], ["O", 0.9546, 0.8924, 0.7856], ["O", 0.5932, 0.3701, 0.3883], ["Zr", 0.6234, 0.2296, 0.4202], ["O", 0.3018, 0.7755, 0.5106], ["Hf", 0.7616, 0.9424, 0.3386], ["O", 0.6127, 0.1163, 0.674], ["O", 0.8014, 0.7933, 0.3455], ["O", 0.0425, 0.7593, 0.6921], ["O", 0.1624, 0.6848, 0.2333], ["O", 0.4868, 0.4339, 0.7464], ["O", 0.6192, 0.6471, 0.7991], ["O", 0.5733, 0.8828, 0.6307], ["O", 0.9981, 0.4605, 0.6763], ["O", 0.6115, 0.1456, 0.5644], ["Hf", 0.4887, 0.3723, 0.6666], ["Hf", 0.0025, 0.0477, 0.4633], ["O", 0.0727, 0.623, 0.4468], ["O", 0.0975, 0.1654, 0.5866], ["Hf", 0.6854, 0.3414, 0.5536], ["O", 0.5432, 0.2671, 0.4892], ["O", 0.7495, 0.1375, 0.7566], ["O", 0.4482, 0.4154, 0.4579], ["O", 0.8004, 0.0446, 0.6032], ["Hf", 0.3099, 0.4068, 0.7589], ["O", 0.9202, 0.1924, 0.6811], ["O", 0.1129, 0.4703, 0.5208], ["O", 0.9298, 0.9911, 0.2928], ["O", 0.147, 0.3781, 0.7181], ["Hf", 0.7119, 0.0225, 0.6799], ["Hf", 0.0929, 0.2281, 0.6621], ["O", 0.2885, 0.9556, 0.4413], ["O", 0.7218, 0.7835, 0.6534], ["O", 0.6741, 0.4624, 0.6932], ["O", 0.3896, 0.7669, 0.8091], ["O", 0.1268, 0.8454, 0.3599], ["Hf", 0.2002, 0.5995, 0.8168], ["Hf", 0.1702, 0.4412, 0.3559], ["O", 0.0323, 0.4622, 0.7922], ["O", 0.828, 0.9659, 0.7224], ["O", 0.2152, 0.6057, 0.3303], ["O", 0.2498, 0.3276, 0.3352], ["O", 0.3649, 0.6674, 0.6194], ["O", 0.4998, 0.0678, 0.3834], ["Hf", 0.6729, 0.5332, 0.7688], ["O", 0.7912, 0.3144, 0.3836], ["O", 0.2546, 0.0229, 0.6472], ["O", 0.9787, 0.9084, 0.4142], ["Hf", 0.8727, 0.9963, 0.7979], ["O", 0.8551, 0.1382, 0.3325], ["O", 0.1157, 0.382, 0.6126], ["O", 0.6227, 0.6408, 0.472], ["O", 0.1261, 0.8394, 0.5805], ["O", 0.1713, 0.6001, 0.8938], ["O", 0.4035, 0.2003, 0.3164], ["O", 0.888, 0.5848, 0.7883], ["O", 0.5833, 0.8323, 0.7275], ["O", 0.2962, 0.5045, 0.8177], ["O", 0.3284, 0.3663, 0.5492], ["O", 0.7192, 0.1457, 0.457], ["O", 0.1591, 0.7497, 0.8099], ["Hf", 0.2887, 0.0186, 0.3669], ["Hf", 0.5253, 0.7013, 0.6606], ["O", 0.8447, 0.3085, 0.5584], ["O", 0.6305, 0.482, 0.5408], ["O", 0.1073, 0.987, 0.5116], ["O", 0.9693, 0.5804, 0.3379], ["Hf", 0.2244, 0.6172, 0.4667], ["O", 0.5787, 0.7171, 0.5735], ["Zr", 0.4954, 0.5355, 0.5437], ["Hf", 0.2529, 0.9156, 0.5171], ["Hf", 0.1379, 0.7139, 0.311], ["O", 0.6314, 0.9264, 0.5264], ["Hf", 0.2167, 0.5554, 0.672], ["O", 0.0168, 0.3961, 0.4012], ["O", 0.2294, 0.221, 0.7779], ["Hf", 0.0331, 0.7798, 0.7727], ["O", 0.372, 0.9246, 0.69], ["Hf", 0.3386, 0.8841, 0.7681], ["O", 0.7954, 0.3603, 0.7293], ["O", 0.3853, 0.7442, 0.4128], ["Hf", 0.4655, 0.8941, 0.3631], ["O", 0.1504, 0.0567, 0.3323], ["Hf", 0.3522, 0.2357, 0.4946], ["O", 0.3734, 0.9144, 0.5864], ["O", 0.064, 0.3258, 0.2874], ["O", 0.6297, 0.3511, 0.8019], ["O", 0.3324, 0.1832, 0.4163], ["O", 0.9441, 0.178, 0.4987], ["Hf", 0.8797, 0.206, 0.4074], ["Zr", 0.7821, 0.7838, 0.4293], ["Hf", 0.6156, 0.1935, 0.7484], ["O", 0.8271, 0.9996, 0.4153], ["O", 0.2278, 0.6924, 0.7176], ["Zr", 0.0639, 0.1638, 0.3202], ["O", 0.2078, 0.9509, 0.7623], ["Hf", 0.5552, 0.7676, 0.8003], ["O", 0.9839, 0.1866, 0.7988], ["O", 0.8459, 0.4917, 0.6073], ["Hf", 0.4575, 0.8003, 0.5567], ["Zr", 0.8658, 0.5281, 0.6865], ["Hf", 0.7528, 0.8718, 0.5741], ["O", 0.3272, 0.8861, 0.3218], ["O", 0.9293, 0.8916, 0.6086], ["O", 0.3341, 0.096, 0.5493], ["O", 0.1421, 0.6349, 0.6133], ["O", 0.1753, 0.2115, 0.4803], ["O", 0.2923, 0.2843, 0.6759], ["O", 0.2698, 0.4988, 0.4247], ["O", 0.0444, 0.1872, 0.3973], ["O", 0.7084, 0.907, 0.832], ["Hf", 0.2536, 0.1131, 0.7222], ["Hf", 0.8883, 0.8541, 0.6881], ["Hf", 0.2111, 0.8101, 0.6456], ["O", 0.7707, 0.4157, 0.4763], ["O", 0.4861, 0.0464, 0.7892], ["O", 0.8112, 0.6231, 0.4239], ["O", 0.4501, 0.1926, 0.7076], ["Hf", 0.6495, 0.4844, 0.456], ["O", 0.404, 0.6323, 0.5064], ["O", 0.3783, 0.5743, 0.7108], ["O", 0.8439, 0.8909, 0.5043], ["Hf", 0.9906, 0.877, 0.331], ["H", 0.4754, 0.2115, 0.2962], ["H", 0.9789, 0.3093, 0.2818], ["H", 0.2028, 0.6348, 0.2314], ["H", 0.973, 0.7362, 0.2371], ["H", 0.9146, 0.5297, 0.8052], ["H", 0.5628, 0.3175, 0.8285], ["H", 0.074, 0.2128, 0.7999], ["H", 0.1335, 0.6474, 0.9072]]}, "definitions": "The barrier for holes is the channel's valence edge less the insulator's, and that for electrons is the insulator's conduction edge less the channel's. By our own rule, the glass's valence edge passes over one filled level for every 20 anions, which in oxides usually puts it 0.2 to 0.7 eV under the highest, and with nitrogen can put it further. Its conduction edge passes over up to as many empty levels that are spread over fewer than ten atoms.", "run_times": ["r²SCAN and HSE06 on the channel in our DFT code, 2 runs (3 to 12 atoms): 17 to 235 s each on 16 vCPUs (AMD EPYC, Intel Xeon).", "melt, quench and vibrations of the glass with PET-MAD, 6 runs (105 atoms): 1,433 to 2,146 s each on 4 vCPUs (AMD EPYC).", "r²SCAN relaxation of the glass in our DFT code, 6 runs (105 atoms): 159 to 619 s each on 16 vCPUs (AMD EPYC, Intel Xeon).", "levels of the glass in our DFT code, once with HSE06 and twice with dielectric-dependent PBE0, 6 runs (105 atoms): 418 to 557 s each on 16 vCPUs (AMD EPYC).", "melt and quench of the film with PET-MAD, 16 runs (147 atoms): 833 to 2,819 s each on 4 vCPUs (AMD EPYC, Intel Xeon).", "relaxation of the sheet on the film with PET-MAD and D3, 16 runs (183 atoms): 457 to 833 s each on 4 vCPUs (AMD EPYC).", "r²SCAN+rVV10 relaxation of the stack in our DFT code, 16 runs (183 atoms): 135 to 378 s each on 16 vCPUs (AMD EPYC, Intel Xeon)."]}